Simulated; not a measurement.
{"formula": "VMoB2", "space_group": "Pmc2_1", "property": "plasma frequency and Fermi velocity", "method": {"name": "r²SCAN", "program": "The DFT code and BoltzTraP2 26.3.1", "known_error": "In our tests on 28 metals, its plasma frequencies missed the measured ones by 13% in the median and were mostly too high, most of all in the magnets Fe and FeSn, at 1.7 and 2.6 times the measured."}, "notes": ["BoltzTraP2 interpolated the bands from 432 irreducible k-points. The sums over the Fermi surface are at 300 K, without spin–orbit coupling. The plasma frequency is Drude's, unscreened. All electrons are taken to have one mean free path λ, which isn't calculated. Correlations that make electrons heavier are left out."], "caution": "The crystal's structure or ground state is in some doubt; see the notes after the results.", "structure": {"cell": {"a": 3.035, "b": 4.417, "c": 5.774}, "sites": [["V", "2a", 0, 0.1289, 0], ["Mo", "2b", 0.5, 0.3693, 0.3492], ["B", "2a", 0, 0.3441, 0.6438], ["B", "2b", 0.5, 0.1354, 0.7119]], "relaxed_in": "r²SCAN", "starting_structure": "a calculated one from the Alexandria database"}, "values": {"plasma_frequency_eV": 5.07, "rms_fermi_velocity_1e5_m_per_s": 4.35, "resistivity_times_mean_free_path_1e-16_ohm_m2": 9.45, "lowest_plasma_frequency_eV": 4.66, "highest_plasma_frequency_eV": 5.72, "resistivity_times_mean_free_path_along_best_axis_1e-16_ohm_m2": 7.85, "resistivity_times_mean_free_path_along_worst_axis_1e-16_ohm_m2": 11.5}, "ground_state": {"method": "r²SCAN", "program": "dft", "energy_above_hull_meV_per_atom": 17, "magnetic_order": "none"}, "notes_on_the_results": {"notes": ["The plasma frequency is 5.72 eV along b, 4.76 along a and 4.66 along c, with a root mean square of 5.07. On their own k-mesh, these sums have 0.50 states per eV and atom at the Fermi level.", "The resistivity times λ is 7.85 × 10⁻¹⁶ Ω m² along b, 9.68 along a and 11.5 along c, with a harmonic mean of 9.45.", "The remaining notes are on the crystal's structure and ground state.", "The crystal lies 17 meV per atom above another structure of this formula, one built by analogy with a form of TaMoB₂, in space group Amm2."]}, "run_times": {"this_property": ["r²SCAN single point with band energies (8 atoms, 540 k-points, bands at 168 k-points): 16 s on 4 vCPUs (AMD EPYC).", "r²SCAN single point with band energies, 2 runs (8 atoms, 540 k-points): 9 s (bands at 432 k-points) and 12 s (bands at 320 k-points) on 16 vCPUs (AMD EPYC).", "BoltzTraP2, band interpolation and Boltzmann transport, 2 runs (8 atoms, 6 bands): 6 s (432 irreducible k-points) and 8 s (168 irreducible k-points) on 4 vCPUs (AMD EPYC).", "Together these used 7.6 vCPU-minutes."]}}